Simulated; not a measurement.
{"formula": "Cs2UO2(P2O7)", "space_group": "Pmmn", "property": "relaxed structure and formation energy", "method": {"name": "r²SCAN", "program": "dft", "known_error": "On compounds of Pa to Cm in our tests, with or without rVV10, it missed over 50 measured formation enthalpies by 0.07 to 0.08 eV per atom and 147 volumes by 2.2% on average. Its competing phases and elements may have used any of our builds. Put on one zero, their energies agreed within 0.13 meV per atom in nine of ten, but about one magnetic run in fifty ended in another state."}, "notes": ["A learned potential took the relaxation's first steps, and DFT finished it. No distortion of lower symmetry was looked for, except any that an order of spins or orbitals brings, so the crystal may be unstable against one.", "The values with spin–orbit coupling rest on a further run, with no atom moved. All the others leave it out. With Pa to Cm we haven't tested the coupling's effect on the formation energy against measurement, and it can differ much between functionals and between programs.", "The hull is built from a list of measured and predicted phases of these elements, in the same method. Most of those were relaxed by a learned potential and then loosely by DFT, which in a few left the potential's cell as it was.", "In our tests the cohesive energies of Th to Cm missed by up to 1 eV per atom.", "A label such as Cs1 counts that element's sites, in the structure's order.", "The formation energy is relative to bcc Cs, α-U, black P (measured enthalpies usually start from red P or else from white P, which lies higher) and O₂ molecules.", "Our list of phases has no other structure of this formula, so none was compared.", "Uranium has no stable isotope, so this crystal is radioactive.", "Where empty 5f levels set the gap, that in r²SCAN can be far narrower than a hybrid functional's, and we haven't tested it against measurement.", "With spin–orbit coupling a gap in r²SCAN is usually too narrow, so it needn't be nearer the real one than the gap without."], "caution": "Some of these results are doubtful; see the notes after them.", "structure": {"origin_choice": 2, "cell": {"a": 12.691, "b": 12.835, "c": 6.192}, "sites": [["Cs", "4e", 0.25, 0.0737, 0.4832], ["Cs", "4f", 0.5719, 0.25, 0.4926], ["U", "4c", 0, 0, 0], ["P", "4e", 0.25, 0.6328, 0.9938], ["P", "4f", 0.1313, 0.25, 0.9879], ["O", "2a", 0.25, 0.25, 0.0862], ["O", "2b", 0.25, 0.75, 0.0909], ["O", "4e", 0.25, 0.6331, 0.754], ["O", "4f", 0.1325, 0.25, 0.7483], ["O", "8g", 0.0453, 0.0118, 0.7274], ["O", "8g", 0.0811, 0.1535, 0.0942], ["O", "8g", 0.1515, 0.5849, 0.1004]], "relaxed_in": "r²SCAN", "before_relaxation": {"source": "a calculated one from the Materials Project", "space_group": "Pmmn", "origin_choice": 2, "cell": {"a": 12.769, "b": 12.941, "c": 6.337}, "sites": [["Cs", "4e", 0.25, 0.0732, 0.4855], ["Cs", "4f", 0.5717, 0.25, 0.4925], ["U", "4c", 0, 0, 0], ["P", "4e", 0.25, 0.6328, 0.9912], ["P", "4f", 0.131, 0.25, 0.9852], ["O", "2a", 0.25, 0.25, 0.0837], ["O", "2b", 0.25, 0.75, 0.089], ["O", "4e", 0.25, 0.6336, 0.755], ["O", "4f", 0.1322, 0.25, 0.749], ["O", "8g", 0.0451, 0.0116, 0.7283], ["O", "8g", 0.0805, 0.1534, 0.0902], ["O", "8g", 0.1513, 0.5846, 0.0966]]}}, "values": {"formation_energy_eV_per_atom": -2.758, "energy_above_hull_meV_per_atom": 0, "cohesive_energy_eV_per_atom": 5.56, "band_gap_eV": 2.53, "gap_is_direct": true, "least_direct_gap_eV": 2.53, "density_g_per_cm3": 4.67, "volume_Å3_per_atom": 18.01, "magnetic_order": "none", "formation_energy_with_spin_orbit_eV_per_atom": -2.766, "band_gap_with_spin_orbit_eV": 2.32, "least_direct_gap_with_spin_orbit_eV": 2.32, "dimensions_of_bonding": 3, "is_polar": false, "nearest_neighbours_Å": {"P–O": 1.48, "U–O": 1.79, "Cs–O": 3.04}, "neighbours": {"Cs1": "10 O at 3.11 to 3.38 Å", "Cs2": "12 O at 3.04 to 3.70 Å [5 more O at 4.26 to 4.38 Å]", "U": "6 O (2 at 1.79 and 4 at 2.30 Å, the nearest two 180° apart) [UO₆ octahedron, uneven bonds]", "P1 and P2": "4 O at 1.48 to 1.62 Å", "O1 and O2": "2 P at 1.62 Å (136° apart) and 2 Cs at 3.34 to 3.43 Å", "O3 and O4": "1 P at 1.48 Å and 3 Cs at 3.04 to 3.17 Å", "O5": "1 U at 1.79 Å and 3 Cs (1 at 3.11, 1 at 3.64 and 1 at 3.70 Å)", "O6 and O7": "1 P at 1.54 Å, 1 U at 2.30 Å and 2 Cs at 3.37 to 3.44 Å"}, "shortest_distances_of_other_pairs_Å": {"Cs–P": 4.01}, "lowest_mixture_of_other_formulas": [{"formula": "CsUO2(PO4)", "space_group": "P4/nmm", "share_of_atoms": 0.643, "formation_energy_eV_per_atom": -2.901, "structure_is_from": "our own calculations"}, {"formula": "CsPO3", "space_group": "P2_1/c", "share_of_atoms": 0.357, "formation_energy_eV_per_atom": -2.452, "structure_is_from": "the Materials Project"}], "energy_above_that_mixture_meV_per_atom": -17}, "notes_on_the_results": {"notes": ["Through its 6 O, U shares corners with 4 P. Through its 4 O, each P shares corners with 2 U and 1 P (P–O–P 136°). That count leaves out Cs.", "The relaxed crystal is itself among the listed phases, one from the Materials Project, and the Materials Project or the COD lists a sample in its space group.", "No moments survive from a start with parallel spins.", "The band gap is direct, at Γ. The conduction bands are as low at the zone-boundary point k = (0, 0, 0.5), to within 0.01 eV. Here k is in the reciprocal axes of the conventional cell.", "Its band edges weren't searched for again with spin–orbit coupling, so its gap with that may be too wide."]}, "run_times": {"relaxation_and_ground_state": ["The learned potential PET-OMat, first guess at the structure, which DFT may not use (56 atoms): 9 s on 4 vCPUs (Intel Xeon).", "r²SCAN single point, 2 runs (56 atoms): 22 s (12 k-points, spin-polarised) and 28 s (40 k-points) on 16 vCPUs (AMD EPYC).", "r²SCAN single point (56 atoms, 8 k-points): 33 s on 4 vCPUs (AMD EPYC).", "r²SCAN relaxation (56 atoms, 12 k-points, 8 steps): 2.4 min on 16 vCPUs (AMD EPYC).", "r²SCAN single point with band energies, 2 runs (56 atoms, 12 k-points): 20 s (bands at 15 k-points) and 35 s (bands at 39 k-points) on 16 vCPUs (AMD EPYC).", "r²SCAN+SOC single point with band energies (56 atoms, 8 k-points, bands at 11 k-points): 67 s on 16 vCPUs (AMD EPYC).", "Together these used 87 vCPU-minutes."]}}